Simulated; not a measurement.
{"formula": "RbMnCl3", "space_group": "Pm-3m", "property": "refractive index and optical absorption", "method": {"name": "r²SCAN+U by independent particles, moved to HSE06's gap, without excitons, local fields, phonons or spin–orbit coupling", "program": "dft", "known_error": "We have no test on magnets, and in our tests on 54 other crystals with direct gaps over 1.2 eV, it missed the refractive index measured below the gap by 3% on average."}, "notes": ["In a magnet one shift for all transitions is crude, and those within an ion's own shell, which colour many such crystals, are missing.", "The onsets share the error of HSE06's gap. We have no test on such salts of divalent manganese, and in our tests on ten ionic halides without moments, to which it gave 4 to 6 eV, HSE06 was 1.1 to 2.6 eV narrower than the measured band gap.", "The remaining notes are on the crystal's structure and ground state.", "In our tests on five chlorides and bromides, the gap in r²SCAN with a U was up to 1.5 eV too narrow.", "r²SCAN+U can choose the wrong magnetic order, or give one to a crystal that really has none."], "structure": {"cell": {"a": 5.071}, "sites": [["Rb", "1a", 0, 0, 0], ["Mn", "1b", 0.5, 0.5, 0.5], ["Cl", "3c", 0, 0.5, 0.5]], "relaxed_in": "r²SCAN+U (U = 1.7 eV on Mn)", "starting_structure": "a calculated one from the Materials Cloud three-dimensional crystals database, as copied in the data set Massive Atomic Diversity"}, "values": {"refractive_index_at_long_wavelengths": 1.74, "electronic_permittivity": 3.04, "refractive_index_at_589_nm": 1.77, "abbe_number": 37, "onset_of_direct_absorption_at_1_per_μm_eV": 5.59, "onset_above_band_gap_eV": 0.23, "onset_of_direct_absorption_at_10_per_μm_eV": 5.68, "direct_absorption_at_589_nm_per_μm": 0, "efficiency_of_an_ideal_solar_cell_0.5_μm_thick_by_direct_absorption_percent": 0.0}, "measured": ["Measured on RbMnCl3 (hexagonal, P63/mmc): refractive index 1.6879 (at 629 nm, in the basal plane).", "Measured on RbMnCl3 (hexagonal, P63/mmc): refractive index 1.7014 (at 629 nm, along c).", "Measured on RbMnCl3 (hexagonal, P63/mmc): refractive index 1.6869 (at 643.3 nm, in the basal plane)."], "ground_state": {"method": "r²SCAN+U", "program": "dft", "energy_above_hull_meV_per_atom": 0, "magnetic_order": "antiferromagnetic"}, "notes_on_the_results": {"notes": ["Every transition is moved up by 0.69 eV, which makes the least direct gap 5.54 eV, as in HSE06. The band gap in HSE06 is 5.36 eV, and without phonons nothing is absorbed between the two.", "The transition across r²SCAN+U's least direct gap is forbidden or nearly so: its Kane energy 2|p|²/m is under 0.01 eV. The first transition at that point whose mean Kane energy is 1 eV or more lies 0.79 eV higher.", "Up to 13 eV, the mean ε₂, smoothed, has peaks of 1.3 at 5.8 eV, 4.0 at 6.7 eV, 4.1 at 10.0 eV and 3.5 at 10.8 eV."]}, "run_times": {"this_property": ["HSE06 single point with band energies (10 atoms, 3×3×3 k-mesh, bands at 3 k-points, spin-polarised): 17 s on 16 vCPUs (AMD EPYC).", "r²SCAN+U single point with independent-particle optics, 2 runs (10 atoms, 6×6×6 k-mesh, spin-polarised): 10 s (1 k-point for the optics, 37 empty bands) and 3.2 min (58 empty bands) on 4 vCPUs (AMD EPYC).", "Together these used 18 vCPU-minutes."]}}